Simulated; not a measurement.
{"property": "adsorption energy", "adsorbate": "EtOH", "adsorbate_name": "ethanol", "adsorbate_formula": "C2H6O", "surface": "a free monolayer of WS₂", "series": ["Adsorption of water and the alcohols, ROH, on a free monolayer of WS₂, changing the group R", "Adsorption of ethyl compounds, EtX, on a free monolayer of WS₂, changing the head group X", "Adsorption of EtOH on layered materials, changing the material"], "definition": "The energy of the slab with one adsorbate, less those of the relaxed clean slab and the free adsorbate, so that a negative one means binding. It has no zero-point, thermal or spin–orbit term.", "method": "Plane-wave PAW DFT, with a dipole correction and Gaussian smearing of 0.01 eV, extrapolated to none. r²SCAN+rVV10 relaxed the slabs at a cutoff of 570 eV with a shifted 2×2 mesh. rev-vdW-DF2, RPBE-D3, HSE06-D3 and ωB97M-V are self-consistent single points on those structures, at 510 eV (570 for ωB97M-V). D3 is the dftd3 library's, with zero damping for RPBE and Becke–Johnson damping for HSE06. The free adsorbate is in a box, at Γ, relaxed from a conformer that the learned potential OrbMol chose. The DFT code's cutoffs are the middle of a smooth edge, and its single points have its search for lower electronic states. The slab's runs have no spin, and that with the adsorbate was tested for a magnetic state.", "slab": "The sheet has the bulk crystal's lattice, and one atom is held so that it can't drift. Its cell has 32 S and 16 W, and one adsorbate on one side, which is 0.72 per nm².", "search": "The learned potential PET-MAD with D3 proposed poses from 80 starts and 48 further moves. DFT took a few steps in 10 trials, and went on to relax 4. The search was for the whole molecule, and didn't look for its reactions, whose products may lie much lower. Starts were put in contact, so a barrier may lie between the gas and a structure here.", "known_errors": "Against 9 measured energies of hydrocarbons, N₂ and CO on graphite or graphene, r²SCAN+rVV10 passed our check. It missed them by 0.01 eV on average (3% of their mean), and changes between like cases by 0.02 eV (7%). The other methods' errors in the energies were 6% in rev-vdW-DF2 and 6% in RPBE-D3. No other layered crystal was checked, so this case counts as unchecked. In 76 adsorptions of molecules on silicon and, less often, its oxide and nitride, mostly weak ones, the mean differences from our values corrected to CCSD(T) were 8% (0.05 eV) for r²SCAN+rVV10, 10% for rev-vdW-DF2, 12% for ωB97M-V, 15% for RPBE-D3 and 17% for HSE06-D3. In 70 random cases, two searches that were at least as thorough as this one differed by over 0.05 eV in five (by up to 1.2 eV, or about 50%), and in a sixth only one of them found a minimum with the molecule whole. So a lower structure is missed in a few per cent or more. In 25 cases, 1.3 to 2 times the area moved the energy by 0.02 eV on average (1%), and 0.19 at most. In 27 cases on nine crystalline faces, a slab half as thick again moved it by 0.01 eV on average (1%) and 0.08 at most, but on rutile TiO₂(110) the thickness moved it by up to 0.3 eV (12%).", "adsorption_energy_eV": {"r²SCAN+rVV10": -0.29, "rev-vdW-DF2": -0.27, "RPBE-D3": -0.3, "HSE06-D3": -0.37, "ωB97M-V": -0.33}, "agreement": "The 5 functionals agree on the sign. They span 0.10 eV, or 34% of r²SCAN+rVV10's value.", "in_r²SCAN+rVV10": {"geometry": {"about": "A bond here is a distance within 0.4 Å of the sum of two covalent radii, or 0.3 Å with H.", "binding": "No atom of it is within bonding distance of the surface, and it has no ordinary hydrogen bond.", "pair_that_comes_nearest_to_a_bond_ang": {"adsorbate H to surface S": 2.94}, "height_of_its_lowest_O_over_the_outermost_S_ang": 2.92, "largest_move_in_the_slab_but_for_H_ang": {"S": 0.01}, "shortest_distance_to_its_periodic_images_ang": 8.82}, "parts_of_the_energy_eV": {"straining_the_slab": 0.0, "straining_the_adsorbate": 0.0, "joining_the_two_in_those_shapes": -0.29}, "rVV10's_term_within_the_whole_eV": -0.2, "bader_charges_e": {"net_on_the_adsorbate's_atoms": 0.0}, "dipole_of_the_free_adsorbate_debye": 1.54, "shift_of_the_vacuum_level_on_adsorption_eV": -0.1, "other_relaxed_structures": [{"binding": "No atom of it is within bonding distance of the surface. It donates 1 hydrogen bond.", "energy_from_the_same_zero_eV": -0.28}], "structure": {"about": "In Å, from the slab's nearest atom, with z along the outward normal.", "cell_ang": [[12.682, 0.0, 0.0], [-6.341, 10.983, 0.0], [0.0, 0.0, 24.0]], "adsorbate": ["C 0.24 3.01 3.46", "C 0.20 1.51 3.30", "O -1.13 1.15 2.92", "H -0.45 3.33 4.24", "H -0.05 3.50 2.53", "H 1.24 3.34 3.73", "H 0.91 1.19 2.52", "H 0.49 1.01 4.23", "H -1.16 0.20 2.79"], "nearest_atoms_of_the_slab": ["S 0.00 0.00 0.00", "S 1.59 2.75 0.00", "S -1.59 2.75 0.00", "S 0.00 5.49 0.00", "S -3.17 0.00 0.01", "S 3.17 0.00 0.01", "S -1.58 -2.74 0.00", "W 0.00 3.66 -1.56", "W 1.59 0.92 -1.56", "W -1.59 0.92 -1.56"]}}, "orbital_levels_from_the_vacuum_eV": {"about": "A thin slab's edges differ from a thick crystal's, and may be those of either face. An empty level within 1.2 eV of the vacuum is left out.", "r²SCAN+rVV10": {"clean_slab_over_the_whole_zone": {"highest_filled": -5.95, "lowest_empty": -3.98}, "free_adsorbate": {"highest_filled": -6.51}, "clean_slab_on_the_mesh": {"highest_filled": -6.01, "lowest_empty": -3.9}, "with_the_adsorbate_on_the_mesh": {"highest_filled": -5.9, "lowest_empty": -3.8, "shares_of_those_on_the_adsorbate": [0.01, 0.0]}}, "HSE06": {"clean_slab_over_the_whole_zone": {"highest_filled": -6.12, "lowest_empty": -3.79}, "free_adsorbate": {"highest_filled": -7.46}, "clean_slab_on_the_mesh": {"highest_filled": -6.19, "lowest_empty": -3.69}, "with_the_adsorbate_on_the_mesh": {"highest_filled": -6.11, "lowest_empty": -3.61, "shares_of_those_on_the_adsorbate": [0.0, 0.0]}}}, "runs_below": "They are those on the slab with its adsorbate, and any that ran out of memory. The references' had like inputs, and are left out with their warnings. The first steps were stopped after six on purpose, which the DFT code can call a failure.", "run_times": ["search for poses with the learned potential PET-MAD-S 1.6.0 and D3 (57 atoms): 761 s on 16 vCPUs (AMD EPYC).", "r²SCAN+rVV10 first steps from several poses in the DFT code, 3 runs (57 atoms): 284 to 767 s each on 8 vCPUs (AMD EPYC).", "r²SCAN+rVV10 relaxation, 4 runs (57 atoms): 55 to 485 s each on 8 vCPUs (AMD EPYC).", "r²SCAN+rVV10 single point, 3 runs (57 atoms): 309 to 398 s each on 8 vCPUs (AMD EPYC, Intel Xeon).", "rev-vdW-DF2 and RPBE single points (57 atoms): 75 s on 8 vCPUs (AMD EPYC).", "HSE06 single point (57 atoms): 16 s on one H200.", "ωB97M-V single point (57 atoms): 37 s on one H200."]}